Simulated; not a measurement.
{"formula": "CoSbS", "space_group": "Pbca", "property": "point defect", "of": {"defect": "O on S's site"}, "method": {"name": "r²SCAN supercell at one k-point, searched from several starting structures in PBEsol, corrected for its size, and set against HSE06's band edges", "program": "VASP 6.6.1, with our DFT code for the band edges and the permittivity, and pydefect 0.10.1 for the correction"}, "notes": ["Charges from +2 to −2 were calculated, in a supercell of 96 atoms whose images lie 11.8 Å apart. There, at one mean-value k-point, away from Γ, VASP relaxed 15 defect structures with PBEsol, and then, with r²SCAN, the best at each charge that the defect held. A relaxation stops, often at its first step in the second functional, once it is predicted to gain under 4 meV more in the first or 8 meV in the second, and that gain is counted. One that runs out of steps may have up to 50 meV left. The size correction (after Kumagai and Oba) uses a static permittivity of 25 to 29 by axis.", "O₂ is taken as no richer than at 1000 K and 1 bar, and all else is at 0 K.", "An electron that might trap itself beside it wasn't sought. Only the nearest neighbours are listed, so longer bonds may be left out. HSE06 may make the gap of a non-magnetic compound of Co far too wide, as it does pyrite's by over 1 eV, so levels may lie nearer one edge or both than is given. The edges' error also passes into the formation energies of charged states, and of those with a shallow or localised carrier."], "caution": "Some of these results are doubtful; see the notes after them.", "values": {"host_band_gap_eV": 1.0, "stable_charges": [0], "transition_levels": [], "formation_energy_with_fermi_level_at_valence_band_top_eV": {"0": 1.79}, "formation_energy_with_fermi_level_in_mid_gap_eV": 1.79, "growth_for_these_energies": {"favours_the_defect": "most", "chemical_potentials_from_elements_at_0_K_eV": {"O": -2.35, "S": -0.52}, "in_equilibrium_with": ["the phases into which the crystal would decompose, in its place", "elemental Sb", "solid Co₃S₄ from the Materials Project", "solid CoSb₃ from the Materials Project", "solid Sb₂OS₂ from the Materials Project"]}}, "structure": {"cell": {"a": 5.845, "b": 5.924, "c": 11.669}, "sites": [["Co", "8c", 0.0152, 0.1801, 0.1401], ["Sb", "8c", 0.1297, 0.1916, 0.9305], ["S", "8c", 0.1254, 0.5563, 0.1859]], "relaxed_in": "r²SCAN", "starting_structure": "a calculated one from the Materials Project"}, "ground_state": {"method": "r²SCAN", "program": "our DFT code", "energy_above_hull_meV_per_atom": 50, "magnetic_order": "none"}, "notes_on_the_results": {"notes": ["Aligned by the mean electrostatic potential, HSE06's valence-band top lies 0.30 eV below r²SCAN's, and its conduction-band bottom 0.23 eV above r²SCAN's, whose gap is 0.47 eV with the supercell's settings. These values leave out spin–orbit coupling, which hardly changes the ground state's gap. Unless it is said below, a deep level stays put while those edges move, so its depth changes by that edge's shift.", "The defect is neutral at every Fermi level, with no level in the gap.", "At a charge of 0, it has 1 Sb at 2.05 Å and 2 Co at 2.12 to 2.23 Å, where S had 3 Co at 2.29 to 2.38 Å and 1 Sb at 2.51 Å (of which 1 Co is now 2.83 Å away), and lies 0.4 Å off the site.", "These energies put the crystal 43 meV per atom above its competing phases of other formulas, so it is taken as level with them, which narrows the chemical potentials' range or fixes them.", "The remaining notes are on the crystal's structure and ground state.", "The crystal lies 50 meV per atom above another structure of this formula, a measured one (COD 9004094) in space group Pbca too but with its atoms arranged differently.", "In r²SCAN, a gap as narrow as this crystal's is often half the real one, or less."], "on_the_method": {"known_error": "This sort of defect wasn't checked systematically, but donors' levels deeper than 0.1 eV were 0.4 eV from measured ones on average, and anion vacancies' 0.6 eV; formation energies were 0.5 eV off for Schottky and Frenkel pairs, nearly all in halides, and a like calculation of neutral oxygen vacancies was 0.8 eV off."}}, "run_times": {"this_property": ["Our DFT code, r²SCAN single point (24 atoms, 24 k-points): 30 s on 4 vCPUs (Intel Xeon).", "Our DFT code, HSE06 single point with band energies (24 atoms, 75 k-points, bands at 8 k-points): 9.8 min on 32 vCPUs (Intel Xeon).", "Our DFT code, HSE06 single point (24 atoms, 75 k-points): 4.2 min on 32 vCPUs (Intel Xeon).", "Our DFT code, r²SCAN single point with band energies (24 atoms, 75 k-points, bands at 4 k-points): 44 s on 4 vCPUs (Intel Xeon).", "Our DFT code, r²SCAN DFPT Γ-point phonons, permittivity and Born charges with their ground state (24 atoms, 100 k-points, further k-points of its own for the field's response): 8.1 min on 16 vCPUs (Intel Xeon).", "pydefect, finite-size charge corrections, 12 runs: 2 to 4 s each on 4 vCPUs (AMD EPYC), summing to 32 s.", "Its runs, timed or not, include those on the perfect crystal, and any on an element, but not those behind its hull of competing phases."]}}